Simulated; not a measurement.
{"formula": "CuFeI4", "space_group": "I-4", "property": "refractive index and optical absorption", "method": {"name": "r²SCAN+U+rVV10 by independent particles, moved to HSE06's gap, without excitons, local fields, phonons or spin–orbit coupling", "program": "dft", "known_error": "We have no test on magnets, and in our tests on 54 other crystals with direct gaps over 1.2 eV, it missed the refractive index measured below the gap by 3% on average."}, "notes": ["Spin–orbit coupling, which is left out, narrows the band gap by an estimated 0.20 eV, and may move the onsets by as much.", "The onsets share the error of HSE06's gap. In our tests on 44 magnetic insulators of 3d metals, HSE06 missed the measured gap, mostly an edge of absorption, by 0.7 eV on average, and was usually too wide.", "The remaining notes are on the crystal's structure and ground state.", "Another structure of this formula, one from our own calculations in space group I222, lies 14 meV per atom below the crystal.", "r²SCAN binds monovalent Cu in halides too weakly against divalent Cu and the metal, by 0.3 to 0.5 eV for each Cu atom in our tests against measurement. So it makes the real CuCl, CuBr and CuI unstable, and halides with less Cu too stable.", "In our tests on five chlorides and bromides, the gap in r²SCAN with a U was up to 1.5 eV too narrow.", "With spin–orbit coupling a gap in r²SCAN+U+rVV10 is usually too narrow, so it needn't be nearer the real one than the gap without.", "r²SCAN+U+rVV10 can choose the wrong magnetic order, or give one to a crystal that really has none."], "caution": "Some of these results are doubtful; see the notes after them.", "structure": {"cell": {"a": 6.058, "c": 11.436}, "sites": [["Cu", "2a", 0, 0, 0], ["Fe", "2c", 0, 0.5, 0.25], ["I", "8g", 0.2515, 0.2529, 0.1242]], "relaxed_in": "r²SCAN+U+rVV10 (U = 2.5 eV on Fe)", "starting_structure": "a calculated one, made by putting other elements into a structure from the Materials Project or the Crystallography Open Database and relaxing it with the learned potential PET-OMat"}, "values": {"refractive_index_at_long_wavelengths": 2.46, "electronic_permittivity": 6.07, "refractive_index_at_589_nm": 3.52, "refractive_index_at_589_nm_by_polarisation": {"across c": 3.01, "along c": 4.39}, "birefringence_at_long_wavelengths": 0.108, "birefringence_at_589_nm": 1.385, "abbe_number": null, "onset_of_direct_absorption_at_1_per_μm_eV": 1.87, "onset_above_band_gap_eV": 0.08, "onset_of_direct_absorption_at_10_per_μm_eV": 1.99, "direct_absorption_at_589_nm_per_μm": 27, "efficiency_of_an_ideal_solar_cell_0.5_μm_thick_by_direct_absorption_percent": 24.1}, "ground_state": {"method": "r²SCAN+U+rVV10", "program": "dft", "energy_above_hull_meV_per_atom": 56, "magnetic_order": "antiferromagnetic"}, "notes_on_the_results": {"notes": ["Every transition is moved up by 0.94 eV, which makes the least direct gap 1.87 eV, as in HSE06. The band gap in HSE06 is 1.79 eV, and without phonons nothing is absorbed between the two.", "The transition across r²SCAN+U+rVV10's least direct gap is weak: its Kane energy 2|p|²/m is 0.10 eV, as a mean over polarisations (0.16 across c and 0.00 along c). That is summed over the 2 transitions within about 0.03 eV of the lowest. No transition at that point up to 3.0 eV higher has a mean Kane energy of 1 eV.", "The polarisations' onsets lie close together: their spread, from where one reaches 1 per μm to where all do, is 0.02 eV.", "Up to 9 eV, the mean ε₂, smoothed by 0.1 eV, has peaks of 9.8 at 2.2 eV, 1.8 at 4.4 eV and 3.6 at 6.2 eV.", "Light of 589 nm lies above the direct gap, so the index there is the real part of a complex one, which we haven't tested and which can change fast with the wavelength. The mean index doesn't rise from 656 nm to 486, where it is 3.44 and 2.11, so it has no Abbe number.", "Sunlight (AM1.5G) offers 19.9 mA/cm² above the band gap of 1.79 eV, of which a film 500 nm thick on a mirror, with no reflection at its front, absorbs 17.6 by direct transitions. With only the radiative loss of a perfect absorber with that gap, a film's efficiency would be 24.1%. That is as uncertain as the absorption near the edge.", "The shift exceeds the gap that it corrects, so the strength of the absorption near the edge is uncertain. Where that absorption is strong, the index is uncertain too, even at long wavelengths. In a magnet one shift for all transitions is crude, and those within an ion's own shell, which colour many such crystals, are missing. If p, d or f levels of I form a band edge, spin–orbit coupling mixes them, which can brighten a weak or forbidden transition, though not one that parity forbids."]}, "run_times": {"this_property": ["HSE06 single point with band energies (12 atoms, 18 k-points, bands at 7 k-points, spin-polarised): 45 s on 16 vCPUs (AMD EPYC).", "r²SCAN+U+rVV10 single point with independent-particle optics (12 atoms, 100 k-points, 50-point k-mesh for the optics, 185 bands, k·p interpolation between the k-points, spin-polarised): 40 s on 16 vCPUs (AMD EPYC).", "r²SCAN+U+rVV10 single point with independent-particle optics (12 atoms, 100 k-points, 1 k-point for the optics, 31 empty bands, spin-polarised): 96 s on 16 vCPUs (Intel Xeon).", "Together these used 48 vCPU-minutes."]}}